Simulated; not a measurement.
{"formula": "SrYGa2", "space_group": "P4/mmm", "property": "relaxed structure and formation energy", "method": {"name": "r²SCAN", "program": "dft", "known_error": "On alloys and other crystals with few anions or none in our tests, it missed measured formation enthalpies by 0.05 eV per atom and volumes by 1.5% on average. Its competing phases and elements may have used any of our builds. Put on one zero, their energies agreed within 0.13 meV per atom in nine of ten, but about one magnetic run in fifty ended in another state."}, "notes": ["A learned potential took the relaxation's first steps, and DFT finished it. No distortion of lower symmetry was looked for, except any that an order of spins or orbitals brings, so the crystal may be unstable against one.", "The hull is built from a list of measured and predicted phases of these elements, in the same method. Most of those were relaxed by a learned potential and then loosely by DFT, which in a few left the potential's cell as it was.", "In our tests the cohesive energies of 22 transition metals missed by 0.4 eV per atom on average, and a compound carries its elements' errors in proportion.", "The states at the Fermi level are averaged over about 0.1 eV.", "Our list of phases has no other structure of this formula, so none was compared."], "structure": {"cell": {"a": 3.764, "c": 7.273}, "sites": [["Sr", "1a", 0, 0, 0], ["Y", "1b", 0, 0, 0.5], ["Ga", "2h", 0.5, 0.5, 0.291]], "relaxed_in": "r²SCAN", "before_relaxation": {"source": "a calculated one from the Alexandria database", "space_group": "P4/mmm", "cell": {"a": 3.728, "c": 7.493}, "sites": [["Sr", "1a", 0, 0, 0], ["Y", "1b", 0, 0, 0.5], ["Ga", "2h", 0.5, 0.5, 0.2833]]}}, "values": {"formation_energy_eV_per_atom": -0.532, "energy_above_hull_meV_per_atom": 101, "cohesive_energy_eV_per_atom": 3.43, "band_gap_eV": 0.0, "states_at_fermi_level_per_eV_per_atom": 0.45, "unenhanced_sommerfeld_coefficient_mJ_per_K2_per_mol_of_atoms": 1.07, "density_g_per_cm3": 5.09, "volume_Å3_per_atom": 25.77, "magnetic_order": "none", "dimensions_of_bonding": 3, "is_polar": false, "nearest_neighbours_Å": {"Ga–Ga": 3.04, "Y–Ga": 3.07, "Sr–Ga": 3.4}, "neighbours": {"Sr": "8 Ga at 3.40 Å, 2 Y at 3.64 Å and 4 Sr at 3.76 Å", "Y": "8 Ga at 3.07 Å and 2 Sr at 3.64 Å", "Ga": "1 Ga at 3.04 Å, 4 Y at 3.07 Å and 4 Sr at 3.40 Å"}, "shortest_distances_of_other_pairs_Å": {"Y–Y": 3.76}, "lowest_mixture_of_other_formulas": [{"formula": "YGa", "space_group": "Cmcm", "share_of_atoms": 0.5, "formation_energy_eV_per_atom": -0.764, "structure_is_from": "the Materials Project"}, {"formula": "Sr8Ga7", "space_group": "P2_13", "share_of_atoms": 0.417, "formation_energy_eV_per_atom": -0.481, "structure_is_from": "the Materials Project"}, {"formula": "SrGa2", "space_group": "P6/mmm", "share_of_atoms": 0.083, "formation_energy_eV_per_atom": -0.602, "structure_is_from": "the Materials Project"}], "energy_above_that_mixture_meV_per_atom": 101}, "notes_on_the_results": {"notes": ["The formation energy is relative to fcc Sr (ferromagnetic in r²SCAN, unlike the real metal; the moments lower that metal by about 8 meV per Sr atom), hcp Y (ferromagnetic in r²SCAN, unlike the real metal; the moments lower that metal by about 40 meV per Y atom) and α-Ga.", "No lower state came from starting with parallel or opposed spins."]}, "run_times": {"relaxation_and_ground_state": ["The learned potential PET-MAD, first guess at the structure, which DFT may not use (4 atoms): 9 s on 4 vCPUs (AMD EPYC).", "r²SCAN single point, 11 runs: from 5 s (4 atoms, 100 k-points, spin-polarised) to 18 s (8 atoms, 192 k-points, spin-polarised, light settings) on 4 vCPUs, summing to 1.8 min.", "r²SCAN relaxation (4 atoms, 384 k-points, 5 steps): 13 s on 4 vCPUs (Intel Xeon).", "r²SCAN relaxation (4 atoms, 1,944 k-points, 5 steps): 10 s on 16 vCPUs (AMD EPYC).", "r²SCAN single point with band energies (4 atoms, 432 k-points, bands at 205 k-points): 13 s on 4 vCPUs (AMD EPYC).", "Together these used 12 vCPU-minutes."]}}